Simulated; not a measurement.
{"formula": "Tl3SbS3", "space_group": "R3m", "property": "point defect", "of": {"defect": "Se on S's site"}, "method": {"name": "r²SCAN+rVV10 supercell at one k-point, searched from several starting structures in PBEsol, corrected for its size, and set against HSE06's band edges", "program": "VASP 6.6.1, with our DFT code for the band edges and the permittivity, and pydefect 0.10.1 for the correction"}, "notes": ["Charges from +2 to −2 were calculated, in a supercell of 56 atoms whose images lie 12.1 Å apart. There, at one mean-value k-point, away from Γ, VASP relaxed 16 defect structures with PBEsol, and then, with r²SCAN+rVV10, the best at each charge that the defect held. A relaxation stops, often at its first step in the second functional, once it is predicted to gain under 4 meV more in the first or 8 meV in the second, and that gain is counted. One that runs out of steps may have up to 50 meV left. The size correction (after Kumagai and Oba) uses a static permittivity of 18 to 24 by axis.", "The remaining notes are on the crystal's structure and ground state.", "The gap in r²SCAN+rVV10 is typically 20 to 30% too narrow, by our tests.", "With spin–orbit coupling a gap in r²SCAN+rVV10 is usually too narrow, so it needn't be nearer the real one than the gap without."], "caution": "Some of these results are doubtful; see the notes after them.", "values": {"host_band_gap_eV": 1.93, "stable_charges": [2, 0], "further_charges_may_be_stable": true, "transition_levels": [{"charges": "+2/0", "above_valence_band_eV": 0.0, "below_conduction_band_eV": 1.93}], "formation_energy_with_fermi_level_at_valence_band_top_eV": {"+2": 0.04, "0": 0.05}, "formation_energy_with_fermi_level_in_mid_gap_eV": 0.05, "growth_for_these_energies": {"favours_the_defect": "most", "chemical_potentials_from_elements_at_0_K_eV": {"Se": -0.19, "S": -0.2}, "in_equilibrium_with": ["solid Tl₃SbSe₃ from the Materials Project"]}}, "structure": {"cell": {"a": 9.525, "c": 7.39}, "sites": [["Tl", "9b", 0.128, 0.872, 0], ["Sb", "3a", 0, 0, 0.5694], ["S", "9b", 0.13, 0.87, 0.411]], "relaxed_in": "r²SCAN+rVV10", "starting_structure": "a calculated one from the Materials Project"}, "ground_state": {"method": "r²SCAN+rVV10", "program": "our DFT code", "energy_above_hull_meV_per_atom": 0, "magnetic_order": "none"}, "notes_on_the_results": {"notes": ["Aligned by the mean electrostatic potential, HSE06's valence-band top lies 0.17 eV below r²SCAN+rVV10's, and its conduction-band bottom 0.18 eV above r²SCAN+rVV10's, whose gap is 1.58 eV with the supercell's settings. These values leave out spin–orbit coupling, which narrows the ground state's gap by 0.32 eV. Unless it is said below, a deep level stays put while those edges move, so its depth changes by that edge's shift.", "The level (+2/0) is where those two charges cross, but the charge +1 may be stable between them, since its electron might trap itself in so polar a crystal, and no distortion that would trap it was calculated. The charge of 0 may not be stable at all, since the state at a charge of +1 may lie lower.", "At a charge of 0, it has 1 Sb at 2.59 Å and 3 Tl at 3.10 Å, where S had 1 Sb at 2.44 Å and 3 Tl at 3.03 Å. At a charge of +2, it has 1 S at 2.27 Å, where S had 1 Sb at 2.44 Å (of which 1 Sb is now 2.81 Å away), and lies 0.7 Å off the site, and one Sb atom has moved 0.9 Å away from the defect's site.", "These further numbers aren't settled. A state at a charge of +1 isn't counted, since a carrier might trap itself more deeply. If it is counted, then by r²SCAN+rVV10's own states, at +2, +1 and 0, the metastable (+2/+1) lies 0.65 eV below the conduction-band bottom.", "The level (+2/0) lies inside r²SCAN's own valence band, and would leave the gap if it moved with that edge to HSE06's. The level (+2/0) lies so near the valence-band top that the charge +2 may not be stable. An electron that might trap itself beside it wasn't sought. Only the nearest neighbours are listed, so longer bonds may be left out."], "on_the_method": {"known_error": "This sort of defect wasn't checked systematically, but donors' levels deeper than 0.1 eV were 0.4 eV from measured ones on average, and anion vacancies' 0.6 eV; formation energies were 0.5 eV off for Schottky and Frenkel pairs, nearly all in halides, and a like calculation of neutral oxygen vacancies was 0.8 eV off."}}, "run_times": {"this_property": ["Our DFT code, r²SCAN single point, 2 runs (7 atoms): 7 s (54 k-points) and 9 s (6×6×6 k-mesh) on 4 vCPUs (AMD EPYC).", "Our DFT code, r²SCAN single point with band energies, 3 runs (7 atoms, 54 k-points): from 7 s (bands at 12 k-points) to 13 s (bands at 62 k-points) on 4 vCPUs (AMD EPYC), summing to 32 s.", "Our DFT code, HSE06 single point with band energies (7 atoms, 54 k-points, bands at 2 k-points): 30 s on 16 vCPUs (AMD EPYC).", "Our DFT code, r²SCAN single point with band energies (7 atoms, 100 k-points, bands at 4 k-points): 7 s on 4 vCPUs (AMD EPYC).", "Our DFT code, r²SCAN DFPT Γ-point phonons, permittivity and Born charges with their ground state (7 atoms, 100 k-points, further k-points of its own for the field's response): 26 s on 16 vCPUs (AMD EPYC).", "pydefect, finite-size charge corrections, 18 runs: 2 to 4 s each on 4 vCPUs (AMD EPYC), summing to 46 s.", "Its runs, timed or not, include those on the perfect crystal, and any on an element, but not those behind its hull of competing phases."]}}